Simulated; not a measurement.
{"material": "amorphous Si₀.₉Nb₀.₁O₂.₀₅ on GaN", "family": "amorphous insulators on GaN and silicon carbide", "design": {"channel": "GaN", "host": "Si", "guest": "Nb", "share": 0.1, "nitrogen": 0}, "what": "one periodic stack of amorphous Si₀.₉Nb₀.₁O₂.₀₅ and GaN(0001), with two interfaces", "formula": "Ga120Nb4H18N120O89Si35", "method": "Quenched from the melt with the learned potential PET-MAD, and partly relaxed in r²SCAN with the channel's inner planes held. The barriers use this stack's line-up, HSE06 edges for the channel, and dielectric-dependent PBE0 edges for the vibrating glass. The channel is two mirrored halves, whose backs are capped with hydrogen and face each other across a gap.", "check_against_measurements": {"summary": "Barriers for holes were compared with 18 photoemission values from three groups, mostly of simple oxides on GaN. A change of insulator within one group's values was 0.63 eV off, against 1.03 eV for predicting no change, but among the metal oxides alone it was hardly better than predicting no change. Barriers for electrons failed the same check (1.6 eV off, no better than no change), and oxynitrides, the interface's own dipole and the other properties are unchecked.", "properties": {"barrier for holes": {"bar": "missed, with an error in a change of 0.63 eV, where 0.5 was allowed and predicting no change gives 1.03", "least_change_taken_as_resolved": "0.65 eV"}}, "failed": {"barrier for electrons": "an error in a change of 1.63 eV, against a bar of 0.50 and 1.60 for predicting no change"}}, "known_limit": "Against 12 measured cases on GaN and SiC, ten of this method's conduction edges were within about 0.8 eV, as often high as low. MgO's was about 3 eV too low, and that of an oxide of Al and Ti 1.5 eV too high. So a change in the barrier for electrons between insulators was no better than predicting none.", "caveats": ["By our own rule, a cell is partly crystallised if its cations' strongest Bragg peak is over half a perfect crystal's. Glassy ones have 0.15 to 0.4 of it, and some lie between.", "The hybrid's gaps of these glasses can miss those of real films by about 2 eV either way. Silica's is 9.9 eV against a measured 8.9 (Afanas'ev and Stesmans, 2000), and MgO's barriers on GaN are 2.3 eV for holes and 0.1 for electrons, against a measured 1.2 and 2.8 (Supardan and colleagues, 2019)."], "against_photoemission": "This very pair wasn't compared. In the check's SiO₂ on GaN, the barrier for holes is within 0.1 eV of the median of 2 series of measurements (whose values span 1.2 eV). This design may miss by another amount.", "quench_ps": 13.8, "partly_crystallised": false, "strongest_bragg_peak_of_the_cations": 0.245, "barriers_ev": {"electrons": 4.21, "holes": 1.243}, "r2scan_gap_at_one_k_point_ev": 0.835, "largest_force_left_ev_angstrom": 0.119, "structure_from_learned_potential": {"lattice_angstrom": [[9.567, 5.524, 0.0], [-9.567, 5.524, 0.0], [0.0, 0.0, 47.115]], "sites_fractional": [["Ga", 0.0062, 0.5153, 0.593], ["Ga", 0.1781, 0.8465, 0.5988], ["Ga", 0.0062, 0.0058, 0.5907], ["Ga", 0.1631, 0.3338, 0.5966], ["Ga", 0.3318, 0.6699, 0.5933], ["Ga", 0.3484, 0.1783, 0.5959], ["Ga", 0.4919, 0.4962, 0.595], ["Ga", 0.6641, 0.8368, 0.5949], ["Ga", 0.5059, 0.0032, 0.5932], ["Ga", 0.6824, 0.3387, 0.5947], ["Ga", 0.8311, 0.667, 0.5975], ["Ga", 0.8548, 0.1785, 0.595], ["N", 0.1719, 0.6828, 0.5812], ["N", 0.3414, 0.01, 0.5819], ["N", 0.1771, 0.1719, 0.5832], ["N", 0.3275, 0.4998, 0.5813], ["N", 0.4997, 0.8355, 0.5802], ["N", 0.5128, 0.3385, 0.5819], ["N", 0.6621, 0.6673, 0.5835], ["N", 0.8386, 0.0037, 0.5821], ["N", 0.6781, 0.1663, 0.5823], ["N", 0.8365, 0.51, 0.5803], ["N", 0.0041, 0.8363, 0.5844], ["N", 0.0064, 0.3474, 0.5801], ["Ga", 0.1674, 0.6692, 0.5401], ["Ga", 0.3336, 0.0006, 0.5405], ["Ga", 0.1696, 0.1689, 0.5401], ["Ga", 0.3322, 0.4999, 0.5401], ["Ga", 0.4996, 0.8334, 0.5395], ["Ga", 0.5021, 0.334, 0.5404], ["Ga", 0.6661, 0.6663, 0.5411], ["Ga", 0.8327, 0.0004, 0.5398], ["Ga", 0.6684, 0.1669, 0.5403], ["Ga", 0.8335, 0.5014, 0.5398], ["Ga", 0.0007, 0.8316, 0.541], ["Ga", 0.0009, 0.3353, 0.5396], ["N", 0.0, 0.5, 0.5268], ["N", 0.1667, 0.8333, 0.5268], ["N", 0.0, 0.0, 0.5268], ["N", 0.1667, 0.3333, 0.5268], ["N", 0.3333, 0.6667, 0.5268], ["N", 0.3333, 0.1667, 0.5268], ["N", 0.5, 0.5, 0.5268], ["N", 0.6667, 0.8333, 0.5268], ["N", 0.5, 0.0, 0.5268], ["N", 0.6667, 0.3333, 0.5268], ["N", 0.8333, 0.6667, 0.5268], ["N", 0.8333, 0.1667, 0.5268], ["Ga", 0.0, 0.5, 0.4853], ["Ga", 0.1667, 0.8333, 0.4853], ["Ga", 0.0, 0.0, 0.4853], ["Ga", 0.1667, 0.3333, 0.4853], ["Ga", 0.3333, 0.6667, 0.4853], ["Ga", 0.3333, 0.1667, 0.4853], ["Ga", 0.5, 0.5, 0.4853], ["Ga", 0.6667, 0.8333, 0.4853], ["Ga", 0.5, 0.0, 0.4853], ["Ga", 0.6667, 0.3333, 0.4853], ["Ga", 0.8333, 0.6667, 0.4853], ["Ga", 0.8333, 0.1667, 0.4853], ["N", 0.1667, 0.6667, 0.4717], ["N", 0.3333, 1.0, 0.4717], ["N", 0.1667, 0.1667, 0.4717], ["N", 0.3333, 0.5, 0.4717], ["N", 0.5, 0.8333, 0.4717], ["N", 0.5, 0.3333, 0.4717], ["N", 0.6667, 0.6667, 0.4717], ["N", 0.8333, 1.0, 0.4717], ["N", 0.6667, 0.1667, 0.4717], ["N", 0.8333, 0.5, 0.4717], ["N", 0.0, 0.8333, 0.4717], ["N", 1.0, 0.3333, 0.4717], ["Ga", 0.1667, 0.6667, 0.4301], ["Ga", 0.3333, 1.0, 0.4301], ["Ga", 0.1667, 0.1667, 0.4301], ["Ga", 0.3333, 0.5, 0.4301], ["Ga", 0.5, 0.8333, 0.4301], ["Ga", 0.5, 0.3333, 0.4301], ["Ga", 0.6667, 0.6667, 0.4301], ["Ga", 0.8333, 1.0, 0.4301], ["Ga", 0.6667, 0.1667, 0.4301], ["Ga", 0.8333, 0.5, 0.4301], ["Ga", 0.0, 0.8333, 0.4301], ["Ga", 1.0, 0.3333, 0.4301], ["N", 0.0, 0.5, 0.4166], ["N", 0.1667, 0.8333, 0.4166], ["N", 0.0, 0.0, 0.4166], ["N", 0.1667, 0.3333, 0.4166], ["N", 0.3333, 0.6667, 0.4166], ["N", 0.3333, 0.1667, 0.4166], ["N", 0.5, 0.5, 0.4166], ["N", 0.6667, 0.8333, 0.4166], ["N", 0.5, 0.0, 0.4166], ["N", 0.6667, 0.3333, 0.4166], ["N", 0.8333, 0.6667, 0.4166], ["N", 0.8333, 0.1667, 0.4166], ["Ga", 0.0, 0.5, 0.375], ["Ga", 0.1667, 0.8333, 0.375], ["Ga", 0.0, 0.0, 0.375], ["Ga", 0.1667, 0.3333, 0.375], ["Ga", 0.3333, 0.6667, 0.375], ["Ga", 0.3333, 0.1667, 0.375], ["Ga", 0.5, 0.5, 0.375], ["Ga", 0.6667, 0.8333, 0.375], ["Ga", 0.5, 0.0, 0.375], ["Ga", 0.6667, 0.3333, 0.375], ["Ga", 0.8333, 0.6667, 0.375], ["Ga", 0.8333, 0.1667, 0.375], ["N", 0.1667, 0.6667, 0.3614], ["N", 0.3333, 1.0, 0.3614], ["N", 0.1667, 0.1667, 0.3614], ["N", 0.3333, 0.5, 0.3614], ["N", 0.5, 0.8333, 0.3614], ["N", 0.5, 0.3333, 0.3614], ["N", 0.6667, 0.6667, 0.3614], ["N", 0.8333, 1.0, 0.3614], ["N", 0.6667, 0.1667, 0.3614], ["N", 0.8333, 0.5, 0.3614], ["N", 0.0, 0.8333, 0.3614], ["N", 1.0, 0.3333, 0.3614], ["H", 0.3333, 1.0, 0.3398], ["H", 0.1667, 0.1667, 0.3398], ["H", 0.3333, 0.5, 0.3398], ["H", 0.5, 0.8333, 0.3398], ["H", 0.6667, 0.6667, 0.3398], ["H", 0.6667, 0.1667, 0.3398], ["H", 0.8333, 0.5, 0.3398], ["H", 0.0, 0.8333, 0.3398], ["H", 1.0, 0.3333, 0.3398], ["Ga", 0.001, 0.4966, 0.0059], ["Ga", 0.1678, 0.827, 0.9998], ["Ga", 0.0053, 0.9986, 0.9993], ["Ga", 0.1647, 0.3289, 0.0019], ["Ga", 0.3334, 0.6614, 0.0018], ["Ga", 0.3383, 0.1679, 0.9975], ["Ga", 0.4964, 0.4984, 0.9997], ["Ga", 0.6629, 0.8246, 0.9989], ["Ga", 0.5041, 0.0034, 0.9985], ["Ga", 0.6742, 0.3324, 0.0007], ["Ga", 0.831, 0.6673, 0.0005], ["Ga", 0.8348, 0.1628, 0.0014], ["N", 0.1694, 0.664, 0.0153], ["N", 0.3335, 0.9984, 0.0117], ["N", 0.1714, 0.1639, 0.0132], ["N", 0.3319, 0.4972, 0.0152], ["N", 0.499, 0.8334, 0.012], ["N", 0.5049, 0.3333, 0.0121], ["N", 0.6625, 0.6611, 0.0146], ["N", 0.834, 0.9935, 0.012], ["N", 0.6691, 0.1648, 0.0146], ["N", 0.8345, 0.5019, 0.0142], ["N", 0.0034, 0.832, 0.013], ["N", 0.9997, 0.3287, 0.0159], ["Ga", 0.168, 0.6674, 0.0563], ["Ga", 0.3336, 0.0003, 0.0541], ["Ga", 0.1679, 0.166, 0.0548], ["Ga", 0.3335, 0.4998, 0.0559], ["Ga", 0.5005, 0.8341, 0.0545], ["Ga", 0.5004, 0.3335, 0.0544], ["Ga", 0.6656, 0.6657, 0.0553], ["Ga", 0.8335, 0.9986, 0.0545], ["Ga", 0.6668, 0.1663, 0.0554], ["Ga", 0.8322, 0.5004, 0.0558], ["Ga", 0.0007, 0.8333, 0.0548], ["Ga", 0.0002, 0.3319, 0.0565], ["N", 0.0, 0.5, 0.0687], ["N", 0.1667, 0.8333, 0.0687], ["N", 0.0, 0.0, 0.0687], ["N", 0.1667, 0.3333, 0.0687], ["N", 0.3333, 0.6667, 0.0687], ["N", 0.3333, 0.1667, 0.0687], ["N", 0.5, 0.5, 0.0687], ["N", 0.6667, 0.8333, 0.0687], ["N", 0.5, 0.0, 0.0687], ["N", 0.6667, 0.3333, 0.0687], ["N", 0.8333, 0.6667, 0.0687], ["N", 0.8333, 0.1667, 0.0687], ["Ga", 0.0, 0.5, 0.1102], ["Ga", 0.1667, 0.8333, 0.1102], ["Ga", 0.0, 0.0, 0.1102], ["Ga", 0.1667, 0.3333, 0.1102], ["Ga", 0.3333, 0.6667, 0.1102], ["Ga", 0.3333, 0.1667, 0.1102], ["Ga", 0.5, 0.5, 0.1102], ["Ga", 0.6667, 0.8333, 0.1102], ["Ga", 0.5, 0.0, 0.1102], ["Ga", 0.6667, 0.3333, 0.1102], ["Ga", 0.8333, 0.6667, 0.1102], ["Ga", 0.8333, 0.1667, 0.1102], ["N", 0.1667, 0.6667, 0.1238], ["N", 0.3333, 1.0, 0.1238], ["N", 0.1667, 0.1667, 0.1238], ["N", 0.3333, 0.5, 0.1238], ["N", 0.5, 0.8333, 0.1238], ["N", 0.5, 0.3333, 0.1238], ["N", 0.6667, 0.6667, 0.1238], ["N", 0.8333, 1.0, 0.1238], ["N", 0.6667, 0.1667, 0.1238], ["N", 0.8333, 0.5, 0.1238], ["N", 0.0, 0.8333, 0.1238], ["N", 1.0, 0.3333, 0.1238], ["Ga", 0.1667, 0.6667, 0.1654], ["Ga", 0.3333, 1.0, 0.1654], ["Ga", 0.1667, 0.1667, 0.1654], ["Ga", 0.3333, 0.5, 0.1654], ["Ga", 0.5, 0.8333, 0.1654], ["Ga", 0.5, 0.3333, 0.1654], ["Ga", 0.6667, 0.6667, 0.1654], ["Ga", 0.8333, 1.0, 0.1654], ["Ga", 0.6667, 0.1667, 0.1654], ["Ga", 0.8333, 0.5, 0.1654], ["Ga", 0.0, 0.8333, 0.1654], ["Ga", 1.0, 0.3333, 0.1654], ["N", 0.0, 0.5, 0.179], ["N", 0.1667, 0.8333, 0.179], ["N", 0.0, 0.0, 0.179], ["N", 0.1667, 0.3333, 0.179], ["N", 0.3333, 0.6667, 0.179], ["N", 0.3333, 0.1667, 0.179], ["N", 0.5, 0.5, 0.179], ["N", 0.6667, 0.8333, 0.179], ["N", 0.5, 0.0, 0.179], ["N", 0.6667, 0.3333, 0.179], ["N", 0.8333, 0.6667, 0.179], ["N", 0.8333, 0.1667, 0.179], ["Ga", 0.0, 0.5, 0.2205], ["Ga", 0.1667, 0.8333, 0.2205], ["Ga", 0.0, 0.0, 0.2205], ["Ga", 0.1667, 0.3333, 0.2205], ["Ga", 0.3333, 0.6667, 0.2205], ["Ga", 0.3333, 0.1667, 0.2205], ["Ga", 0.5, 0.5, 0.2205], ["Ga", 0.6667, 0.8333, 0.2205], ["Ga", 0.5, 0.0, 0.2205], ["Ga", 0.6667, 0.3333, 0.2205], ["Ga", 0.8333, 0.6667, 0.2205], ["Ga", 0.8333, 0.1667, 0.2205], ["N", 0.1667, 0.6667, 0.2341], ["N", 0.3333, 1.0, 0.2341], ["N", 0.1667, 0.1667, 0.2341], ["N", 0.3333, 0.5, 0.2341], ["N", 0.5, 0.8333, 0.2341], ["N", 0.5, 0.3333, 0.2341], ["N", 0.6667, 0.6667, 0.2341], ["N", 0.8333, 1.0, 0.2341], ["N", 0.6667, 0.1667, 0.2341], ["N", 0.8333, 0.5, 0.2341], ["N", 0.0, 0.8333, 0.2341], ["N", 1.0, 0.3333, 0.2341], ["H", 0.3333, 1.0, 0.2557], ["H", 0.1667, 0.1667, 0.2557], ["H", 0.3333, 0.5, 0.2557], ["H", 0.5, 0.8333, 0.2557], ["H", 0.6667, 0.6667, 0.2557], ["H", 0.6667, 0.1667, 0.2557], ["H", 0.8333, 0.5, 0.2557], ["H", 0.0, 0.8333, 0.2557], ["H", 1.0, 0.3333, 0.2557], ["Si", 0.5773, 0.9322, 0.6529], ["O", 0.6668, 0.2194, 0.7608], ["Si", 0.4426, 0.3486, 0.6541], ["O", 0.5384, 0.7961, 0.8992], ["O", 0.9956, 0.4941, 0.8698], ["O", 0.004, 0.5374, 0.6307], ["O", 0.8082, 0.9875, 0.7063], ["O", 0.5194, 0.3895, 0.7808], ["O", 0.4233, 0.0825, 0.7436], ["Si", 0.3072, 0.2001, 0.8517], ["O", 0.4627, 0.8183, 0.6735], ["O", 0.4355, 0.9174, 0.7791], ["O", 0.9478, 0.6467, 0.8326], ["Nb", 0.5218, 0.1843, 0.9369], ["O", 0.0409, 0.18, 0.6802], ["O", 0.534, 0.0545, 0.9607], ["Si", 0.8662, 0.334, 0.951], ["Si", 0.3789, 0.4335, 0.7071], ["Si", 0.9806, 0.9829, 0.9301], ["O", 0.2812, 0.6069, 0.9606], ["O", 0.1749, 0.637, 0.6931], ["Si", 0.0102, 0.9735, 0.8686], ["O", 0.3804, 0.8828, 0.8633], ["O", 0.6029, 0.1411, 0.8081], ["O", 0.057, 0.0488, 0.9013], ["O", 0.6508, 0.8789, 0.6312], ["O", 0.6284, 0.1, 0.8618], ["O", 0.8176, 0.6885, 0.9628], ["O", 0.7884, 0.6979, 0.6907], ["Si", 0.2585, 0.4118, 0.8821], ["O", 0.001, 0.4893, 0.9647], ["O", 0.7325, 0.547, 0.8697], ["O", 0.601, 0.4667, 0.6599], ["O", 0.8874, 0.9832, 0.8531], ["Si", 0.4931, 0.0965, 0.7136], ["O", 0.0013, 0.5296, 0.7894], ["O", 0.0472, 0.019, 0.9602], ["Si", 0.2836, 0.7796, 0.7769], ["O", 0.3306, 0.2836, 0.8223], ["O", 0.1194, 0.4425, 0.825], ["Nb", 0.3041, 0.6279, 0.6693], ["O", 0.0231, 0.7355, 0.7142], ["O", 0.2539, 0.249, 0.7687], ["O", 0.6532, 0.6527, 0.7692], ["Si", 0.7101, 0.5137, 0.9034], ["Si", 0.9209, 0.7973, 0.7115], ["O", 0.0185, 0.2173, 0.6248], ["O", 0.098, 0.3671, 0.771], ["O", 0.7318, 0.4905, 0.7436], ["O", 0.2207, 0.9188, 0.636], ["O", 0.8988, 0.3503, 0.9177], ["Si", 0.154, 0.2872, 0.751], ["Si", 0.1261, 0.4923, 0.7927], ["Si", 0.0427, 0.2875, 0.6576], ["Si", 0.7086, 0.1358, 0.8307], ["O", 0.3897, 0.4029, 0.6275], ["Si", 0.8497, 0.6837, 0.8521], ["O", 0.2853, 0.4528, 0.9157], ["O", 0.8634, 0.1988, 0.9633], ["O", 0.4027, 0.1886, 0.6387], ["Nb", 0.4601, 0.7593, 0.8663], ["O", 0.5017, 0.4678, 0.7286], ["O", 0.2771, 0.6342, 0.7879], ["Nb", 0.7711, 0.3454, 0.7333], ["O", 0.3201, 0.6777, 0.6311], ["O", 0.9182, 0.3188, 0.663], ["O", 0.3582, 0.3131, 0.6836], ["Si", 0.874, 0.4242, 0.6495], ["O", 0.8726, 0.5654, 0.9128], ["O", 0.7518, 0.0293, 0.8187], ["O", 0.4565, 0.0673, 0.9054], ["O", 0.1881, 0.4314, 0.6567], ["Si", 0.5038, 0.0923, 0.7778], ["Si", 0.9718, 0.5056, 0.9026], ["Si", 0.3711, 0.2594, 0.7906], ["O", 0.0348, 0.1457, 0.7364], ["O", 0.6535, 0.6072, 0.9188], ["Si", 0.0074, 0.6726, 0.8006], ["O", 0.0926, 0.3269, 0.8731], ["Si", 0.7681, 0.8919, 0.827], ["O", 0.2375, 0.3894, 0.7243], ["O", 0.6306, 0.7766, 0.9616], ["O", 0.826, 0.8682, 0.9248], ["Si", 0.0106, 0.3772, 0.851], ["O", 0.8578, 0.2764, 0.8386], ["O", 0.3853, 0.1235, 0.792], ["O", 0.0173, 0.952, 0.6978], ["O", 0.3211, 0.3092, 0.8763], ["O", 0.2195, 0.7356, 0.7446], ["O", 0.4485, 0.4915, 0.962], ["O", 0.8679, 0.8288, 0.7407], ["O", 0.6093, 0.3514, 0.9123], ["Si", 0.8151, 0.7754, 0.7728], ["O", 0.961, 0.8093, 0.8735], ["Si", 0.7282, 0.0739, 0.7024], ["O", 0.832, 0.2268, 0.7147], ["Si", 0.7625, 0.5909, 0.6652], ["O", 0.7338, 0.3317, 0.6308], ["O", 0.9732, 0.49, 0.7312], ["Si", 0.6006, 0.5006, 0.756], ["O", 0.1548, 0.0602, 0.8518], ["O", 0.169, 0.7734, 0.9624], ["O", 0.4185, 0.5711, 0.6883], ["O", 0.3849, 0.189, 0.9582], ["O", 0.7707, 0.7395, 0.833], ["Si", 0.3028, 0.4638, 0.9492], ["Si", 0.9781, 0.0697, 0.7063], ["O", 0.8183, 0.6741, 0.6356], ["Si", 0.4686, 0.0481, 0.8706], ["O", 0.5747, 0.0072, 0.7162], ["Si", 0.3658, 0.0281, 0.651], ["O", 0.4179, 0.1482, 0.8567], ["O", 0.1701, 0.7947, 0.797], ["O", 0.3362, 0.559, 0.8655], ["O", 0.1691, 0.3343, 0.9634], ["O", 0.9112, 0.7091, 0.7816], ["O", 0.8431, 0.5066, 0.6742], ["O", 0.6126, 0.2601, 0.7067], ["O", 0.6967, 0.0696, 0.6682], ["O", 0.4875, 0.9992, 0.6344], ["Si", 0.1482, 0.6301, 0.9504], ["O", 0.7199, 0.331, 0.9608], ["Si", 0.7198, 0.7257, 0.9432], ["Si", 0.0939, 0.6446, 0.7225], ["O", 0.8251, 0.8946, 0.7933], ["O", 0.3902, 0.0403, 0.6845], ["O", 0.5977, 0.8068, 0.8395], ["O", 0.1252, 0.6061, 0.917]]}, "structure_after_r2scan": {"lattice_angstrom": [[9.567, 5.524, 0.0], [-9.567, 5.524, 0.0], [0.0, 0.0, 47.115]], "sites_fractional": [["Ga", 0.0042, 0.5133, 0.5937], ["Ga", 0.1748, 0.8442, 0.5987], ["Ga", 0.0035, 0.0053, 0.5921], ["Ga", 0.1622, 0.3333, 0.5978], ["Ga", 0.33, 0.6686, 0.5936], ["Ga", 0.3458, 0.1769, 0.5963], ["Ga", 0.4892, 0.4939, 0.5953], ["Ga", 0.6618, 0.8353, 0.5953], ["Ga", 0.5035, 0.0017, 0.5937], ["Ga", 0.6799, 0.337, 0.5948], ["Ga", 0.8286, 0.6651, 0.5978], ["Ga", 0.8525, 0.1766, 0.5957], ["N", 0.169, 0.6806, 0.5812], ["N", 0.3393, 0.0088, 0.582], ["N", 0.1743, 0.171, 0.5834], ["N", 0.3262, 0.4989, 0.5814], ["N", 0.4977, 0.8346, 0.5804], ["N", 0.5105, 0.3369, 0.582], ["N", 0.6599, 0.6659, 0.5835], ["N", 0.8358, 0.0017, 0.5821], ["N", 0.6759, 0.1649, 0.5823], ["N", 0.8347, 0.5083, 0.5804], ["N", 0.0013, 0.8356, 0.5844], ["N", 0.0056, 0.346, 0.5806], ["Ga", 0.1669, 0.6689, 0.5404], ["Ga", 0.3336, 0.0007, 0.5407], ["Ga", 0.1691, 0.1688, 0.5406], ["Ga", 0.3318, 0.4997, 0.5404], ["Ga", 0.4994, 0.8333, 0.5398], ["Ga", 0.502, 0.3339, 0.5406], ["Ga", 0.6657, 0.666, 0.5414], ["Ga", 0.8325, 0.0002, 0.5401], ["Ga", 0.6682, 0.1664, 0.5407], ["Ga", 0.8334, 0.5012, 0.5401], ["Ga", 0.0003, 0.8318, 0.5413], ["Ga", 0.0011, 0.3355, 0.54], ["N", 0.0, 0.5, 0.5268], ["N", 0.1667, 0.8333, 0.5268], ["N", 0.0, 0.0, 0.5268], ["N", 0.1667, 0.3333, 0.5268], ["N", 0.3333, 0.6667, 0.5268], ["N", 0.3333, 0.1667, 0.5268], ["N", 0.5, 0.5, 0.5268], ["N", 0.6667, 0.8333, 0.5268], ["N", 0.5, 0.0, 0.5268], ["N", 0.6667, 0.3333, 0.5268], ["N", 0.8333, 0.6667, 0.5268], ["N", 0.8333, 0.1667, 0.5268], ["Ga", 0.0, 0.5, 0.4853], ["Ga", 0.1667, 0.8333, 0.4853], ["Ga", 0.0, 0.0, 0.4853], ["Ga", 0.1667, 0.3333, 0.4853], ["Ga", 0.3333, 0.6667, 0.4853], ["Ga", 0.3333, 0.1667, 0.4853], ["Ga", 0.5, 0.5, 0.4853], ["Ga", 0.6667, 0.8333, 0.4853], ["Ga", 0.5, 0.0, 0.4853], ["Ga", 0.6667, 0.3333, 0.4853], ["Ga", 0.8333, 0.6667, 0.4853], ["Ga", 0.8333, 0.1667, 0.4853], ["N", 0.1667, 0.6667, 0.4717], ["N", 0.3333, 1.0, 0.4717], ["N", 0.1667, 0.1667, 0.4717], ["N", 0.3333, 0.5, 0.4717], ["N", 0.5, 0.8333, 0.4717], ["N", 0.5, 0.3333, 0.4717], ["N", 0.6667, 0.6667, 0.4717], ["N", 0.8333, 1.0, 0.4717], ["N", 0.6667, 0.1667, 0.4717], ["N", 0.8333, 0.5, 0.4717], ["N", 0.0, 0.8333, 0.4717], ["N", 1.0, 0.3333, 0.4717], ["Ga", 0.1667, 0.6667, 0.4301], ["Ga", 0.3333, 1.0, 0.4301], ["Ga", 0.1667, 0.1667, 0.4301], ["Ga", 0.3333, 0.5, 0.4301], ["Ga", 0.5, 0.8333, 0.4301], ["Ga", 0.5, 0.3333, 0.4301], ["Ga", 0.6667, 0.6667, 0.4301], ["Ga", 0.8333, 1.0, 0.4301], ["Ga", 0.6667, 0.1667, 0.4301], ["Ga", 0.8333, 0.5, 0.4301], ["Ga", 0.0, 0.8333, 0.4301], ["Ga", 1.0, 0.3333, 0.4301], ["N", 0.0, 0.5, 0.4166], ["N", 0.1667, 0.8333, 0.4166], ["N", 0.0, 0.0, 0.4166], ["N", 0.1667, 0.3333, 0.4166], ["N", 0.3333, 0.6667, 0.4166], ["N", 0.3333, 0.1667, 0.4166], ["N", 0.5, 0.5, 0.4166], ["N", 0.6667, 0.8333, 0.4166], ["N", 0.5, 0.0, 0.4166], ["N", 0.6667, 0.3333, 0.4166], ["N", 0.8333, 0.6667, 0.4166], ["N", 0.8333, 0.1667, 0.4166], ["Ga", 0.0, 0.5, 0.375], ["Ga", 0.1667, 0.8333, 0.375], ["Ga", 0.0, 0.0, 0.375], ["Ga", 0.1667, 0.3333, 0.375], ["Ga", 0.3333, 0.6667, 0.375], ["Ga", 0.3333, 0.1667, 0.375], ["Ga", 0.5, 0.5, 0.375], ["Ga", 0.6667, 0.8333, 0.375], ["Ga", 0.5, 0.0, 0.375], ["Ga", 0.6667, 0.3333, 0.375], ["Ga", 0.8333, 0.6667, 0.375], ["Ga", 0.8333, 0.1667, 0.375], ["N", 0.1667, 0.6667, 0.3614], ["N", 0.3333, 1.0, 0.3614], ["N", 0.1667, 0.1667, 0.3614], ["N", 0.3333, 0.5, 0.3614], ["N", 0.5, 0.8333, 0.3614], ["N", 0.5, 0.3333, 0.3614], ["N", 0.6667, 0.6667, 0.3614], ["N", 0.8333, 1.0, 0.3614], ["N", 0.6667, 0.1667, 0.3614], ["N", 0.8333, 0.5, 0.3614], ["N", 0.0, 0.8333, 0.3614], ["N", 1.0, 0.3333, 0.3614], ["H", 0.3333, 1.0, 0.3398], ["H", 0.1667, 0.1667, 0.3398], ["H", 0.3333, 0.5, 0.3398], ["H", 0.5, 0.8333, 0.3398], ["H", 0.6667, 0.6667, 0.3398], ["H", 0.6667, 0.1667, 0.3398], ["H", 0.8333, 0.5, 0.3398], ["H", 0.0, 0.8333, 0.3398], ["H", 1.0, 0.3333, 0.3398], ["Ga", 0.9994, 0.4958, 0.0055], ["Ga", 0.1662, 0.826, 0.9995], ["Ga", 0.0031, 0.9979, 0.9988], ["Ga", 0.163, 0.328, 0.0019], ["Ga", 0.3316, 0.6603, 0.0011], ["Ga", 0.3363, 0.1662, 0.9973], ["Ga", 0.4938, 0.4971, 0.9991], ["Ga", 0.6605, 0.823, 0.9989], ["Ga", 0.5032, 0.003, 0.9982], ["Ga", 0.672, 0.3314, 0.0003], ["Ga", 0.8291, 0.6667, 0.0001], ["Ga", 0.8331, 0.1624, 0.0013], ["N", 0.168, 0.6628, 0.0152], ["N", 0.3321, 0.9972, 0.0118], ["N", 0.1696, 0.1627, 0.0131], ["N", 0.3305, 0.497, 0.0151], ["N", 0.497, 0.8323, 0.012], ["N", 0.5032, 0.3323, 0.012], ["N", 0.6603, 0.6594, 0.0146], ["N", 0.8321, 0.9927, 0.012], ["N", 0.6678, 0.1646, 0.0146], ["N", 0.8332, 0.5013, 0.014], ["N", 0.0019, 0.8314, 0.0128], ["N", 0.9982, 0.3283, 0.0159], ["Ga", 0.1679, 0.6672, 0.056], ["Ga", 0.3335, 0.0002, 0.0539], ["Ga", 0.1677, 0.1657, 0.0546], ["Ga", 0.3335, 0.5, 0.0557], ["Ga", 0.4999, 0.8339, 0.0543], ["Ga", 0.5003, 0.3335, 0.0541], ["Ga", 0.6653, 0.6653, 0.0551], ["Ga", 0.8332, 0.9984, 0.0543], ["Ga", 0.6666, 0.1663, 0.0553], ["Ga", 0.8319, 0.5004, 0.0555], ["Ga", 0.0005, 0.8333, 0.0545], ["Ga", 0.0001, 0.332, 0.0564], ["N", 0.0, 0.5, 0.0687], ["N", 0.1667, 0.8333, 0.0687], ["N", 0.0, 0.0, 0.0687], ["N", 0.1667, 0.3333, 0.0687], ["N", 0.3333, 0.6667, 0.0687], ["N", 0.3333, 0.1667, 0.0687], ["N", 0.5, 0.5, 0.0687], ["N", 0.6667, 0.8333, 0.0687], ["N", 0.5, 0.0, 0.0687], ["N", 0.6667, 0.3333, 0.0687], ["N", 0.8333, 0.6667, 0.0687], ["N", 0.8333, 0.1667, 0.0687], ["Ga", 0.0, 0.5, 0.1102], ["Ga", 0.1667, 0.8333, 0.1102], ["Ga", 0.0, 0.0, 0.1102], ["Ga", 0.1667, 0.3333, 0.1102], ["Ga", 0.3333, 0.6667, 0.1102], ["Ga", 0.3333, 0.1667, 0.1102], ["Ga", 0.5, 0.5, 0.1102], ["Ga", 0.6667, 0.8333, 0.1102], ["Ga", 0.5, 0.0, 0.1102], ["Ga", 0.6667, 0.3333, 0.1102], ["Ga", 0.8333, 0.6667, 0.1102], ["Ga", 0.8333, 0.1667, 0.1102], ["N", 0.1667, 0.6667, 0.1238], ["N", 0.3333, 1.0, 0.1238], ["N", 0.1667, 0.1667, 0.1238], ["N", 0.3333, 0.5, 0.1238], ["N", 0.5, 0.8333, 0.1238], ["N", 0.5, 0.3333, 0.1238], ["N", 0.6667, 0.6667, 0.1238], ["N", 0.8333, 1.0, 0.1238], ["N", 0.6667, 0.1667, 0.1238], ["N", 0.8333, 0.5, 0.1238], ["N", 0.0, 0.8333, 0.1238], ["N", 1.0, 0.3333, 0.1238], ["Ga", 0.1667, 0.6667, 0.1654], ["Ga", 0.3333, 1.0, 0.1654], ["Ga", 0.1667, 0.1667, 0.1654], ["Ga", 0.3333, 0.5, 0.1654], ["Ga", 0.5, 0.8333, 0.1654], ["Ga", 0.5, 0.3333, 0.1654], ["Ga", 0.6667, 0.6667, 0.1654], ["Ga", 0.8333, 1.0, 0.1654], ["Ga", 0.6667, 0.1667, 0.1654], ["Ga", 0.8333, 0.5, 0.1654], ["Ga", 0.0, 0.8333, 0.1654], ["Ga", 1.0, 0.3333, 0.1654], ["N", 0.0, 0.5, 0.179], ["N", 0.1667, 0.8333, 0.179], ["N", 0.0, 0.0, 0.179], ["N", 0.1667, 0.3333, 0.179], ["N", 0.3333, 0.6667, 0.179], ["N", 0.3333, 0.1667, 0.179], ["N", 0.5, 0.5, 0.179], ["N", 0.6667, 0.8333, 0.179], ["N", 0.5, 0.0, 0.179], ["N", 0.6667, 0.3333, 0.179], ["N", 0.8333, 0.6667, 0.179], ["N", 0.8333, 0.1667, 0.179], ["Ga", 0.0, 0.5, 0.2205], ["Ga", 0.1667, 0.8333, 0.2205], ["Ga", 0.0, 0.0, 0.2205], ["Ga", 0.1667, 0.3333, 0.2205], ["Ga", 0.3333, 0.6667, 0.2205], ["Ga", 0.3333, 0.1667, 0.2205], ["Ga", 0.5, 0.5, 0.2205], ["Ga", 0.6667, 0.8333, 0.2205], ["Ga", 0.5, 0.0, 0.2205], ["Ga", 0.6667, 0.3333, 0.2205], ["Ga", 0.8333, 0.6667, 0.2205], ["Ga", 0.8333, 0.1667, 0.2205], ["N", 0.1667, 0.6667, 0.2341], ["N", 0.3333, 1.0, 0.2341], ["N", 0.1667, 0.1667, 0.2341], ["N", 0.3333, 0.5, 0.2341], ["N", 0.5, 0.8333, 0.2341], ["N", 0.5, 0.3333, 0.2341], ["N", 0.6667, 0.6667, 0.2341], ["N", 0.8333, 1.0, 0.2341], ["N", 0.6667, 0.1667, 0.2341], ["N", 0.8333, 0.5, 0.2341], ["N", 0.0, 0.8333, 0.2341], ["N", 1.0, 0.3333, 0.2341], ["H", 0.3333, 1.0, 0.2557], ["H", 0.1667, 0.1667, 0.2557], ["H", 0.3333, 0.5, 0.2557], ["H", 0.5, 0.8333, 0.2557], ["H", 0.6667, 0.6667, 0.2557], ["H", 0.6667, 0.1667, 0.2557], ["H", 0.8333, 0.5, 0.2557], ["H", 0.0, 0.8333, 0.2557], ["H", 1.0, 0.3333, 0.2557], ["Si", 0.5681, 0.9237, 0.6535], ["O", 0.6483, 0.2063, 0.7608], ["Si", 0.433, 0.341, 0.6541], ["O", 0.524, 0.781, 0.8992], ["O", 0.9864, 0.4874, 0.8694], ["O", 0.9954, 0.5324, 0.6313], ["O", 0.7943, 0.9761, 0.7067], ["O", 0.5057, 0.3819, 0.7812], ["O", 0.4049, 0.0695, 0.7435], ["Si", 0.292, 0.1893, 0.8516], ["O", 0.452, 0.8086, 0.6736], ["O", 0.4187, 0.9066, 0.7792], ["O", 0.9352, 0.6395, 0.833], ["Nb", 0.5135, 0.1775, 0.9365], ["O", 0.027, 0.1706, 0.6805], ["O", 0.5317, 0.0516, 0.9607], ["Si", 0.8615, 0.3325, 0.9509], ["Si", 0.3647, 0.4218, 0.7071], ["Si", 0.9683, 0.98, 0.9296], ["O", 0.2762, 0.6041, 0.9601], ["O", 0.1619, 0.6244, 0.6931], ["Si", 0.9946, 0.9658, 0.868], ["O", 0.3643, 0.87, 0.8645], ["O", 0.5853, 0.1323, 0.8083], ["O", 0.0423, 0.0427, 0.9006], ["O", 0.6422, 0.871, 0.6317], ["O", 0.6129, 0.089, 0.8618], ["O", 0.8127, 0.6887, 0.9627], ["O", 0.7755, 0.6908, 0.6907], ["Si", 0.2437, 0.4008, 0.8817], ["O", 0.9973, 0.4876, 0.9645], ["O", 0.7193, 0.5391, 0.8697], ["O", 0.59, 0.4613, 0.6597], ["O", 0.872, 0.9761, 0.8528], ["Si", 0.4794, 0.0855, 0.714], ["O", 0.9843, 0.5182, 0.7899], ["O", 0.0358, 0.0163, 0.9597], ["Si", 0.2669, 0.769, 0.7767], ["O", 0.3192, 0.2767, 0.8227], ["O", 0.1039, 0.4284, 0.8246], ["Nb", 0.293, 0.6189, 0.6695], ["O", 0.0105, 0.7254, 0.7128], ["O", 0.2398, 0.2433, 0.7693], ["O", 0.6388, 0.6445, 0.7681], ["Si", 0.7017, 0.5077, 0.9033], ["Si", 0.9096, 0.7891, 0.7113], ["O", 0.0057, 0.2075, 0.6252], ["O", 0.0815, 0.3579, 0.7704], ["O", 0.7169, 0.4789, 0.744], ["O", 0.2137, 0.9138, 0.6358], ["O", 0.8935, 0.3474, 0.9176], ["Si", 0.1392, 0.2777, 0.751], ["Si", 0.1094, 0.4811, 0.7925], ["Si", 0.0314, 0.2792, 0.6581], ["Si", 0.6927, 0.1271, 0.8304], ["O", 0.3803, 0.3931, 0.6269], ["Si", 0.8356, 0.6764, 0.8519], ["O", 0.2718, 0.4438, 0.9154], ["O", 0.8596, 0.1982, 0.9634], ["O", 0.3975, 0.1826, 0.6388], ["Nb", 0.4465, 0.7477, 0.8664], ["O", 0.4862, 0.4545, 0.7287], ["O", 0.2597, 0.6234, 0.7877], ["Nb", 0.7561, 0.3343, 0.7338], ["O", 0.3094, 0.6694, 0.6311], ["O", 0.9093, 0.3137, 0.6637], ["O", 0.3461, 0.3034, 0.6832], ["Si", 0.8652, 0.4185, 0.65], ["O", 0.8642, 0.56, 0.9126], ["O", 0.737, 0.0221, 0.8182], ["O", 0.4435, 0.0586, 0.9057], ["O", 0.1784, 0.4215, 0.6559], ["Si", 0.4859, 0.0811, 0.778], ["Si", 0.9643, 0.5016, 0.902], ["Si", 0.3571, 0.2519, 0.7909], ["O", 0.021, 0.1344, 0.7367], ["O", 0.6459, 0.6008, 0.9192], ["Si", 0.9913, 0.6621, 0.8008], ["O", 0.0772, 0.316, 0.8732], ["Si", 0.7528, 0.8843, 0.8266], ["O", 0.2223, 0.3773, 0.7238], ["O", 0.6197, 0.7672, 0.9623], ["O", 0.8129, 0.8657, 0.9252], ["Si", 0.9961, 0.3664, 0.8507], ["O", 0.8415, 0.2679, 0.8391], ["O", 0.3676, 0.1139, 0.7917], ["O", 0.0052, 0.9436, 0.6975], ["O", 0.3047, 0.2963, 0.8768], ["O", 0.2035, 0.7255, 0.7444], ["O", 0.4405, 0.4848, 0.9618], ["O", 0.8594, 0.8204, 0.7408], ["O", 0.6013, 0.3454, 0.9126], ["Si", 0.8009, 0.766, 0.7726], ["O", 0.9448, 0.802, 0.8737], ["Si", 0.7146, 0.0631, 0.7033], ["O", 0.8179, 0.2156, 0.7155], ["Si", 0.752, 0.5846, 0.6653], ["O", 0.7264, 0.3253, 0.631], ["O", 0.9594, 0.4803, 0.731], ["Si", 0.5861, 0.4905, 0.7561], ["O", 0.1389, 0.0504, 0.8511], ["O", 0.1639, 0.7701, 0.9624], ["O", 0.4053, 0.5604, 0.6883], ["O", 0.3777, 0.183, 0.9583], ["O", 0.756, 0.7317, 0.8331], ["Si", 0.2959, 0.4592, 0.9486], ["Si", 0.9642, 0.0594, 0.7065], ["O", 0.8089, 0.6667, 0.6356], ["Si", 0.4531, 0.0362, 0.8706], ["O", 0.56, 0.9952, 0.7165], ["Si", 0.358, 0.0211, 0.6511], ["O", 0.4011, 0.1358, 0.8571], ["O", 0.1537, 0.7839, 0.7968], ["O", 0.3212, 0.5476, 0.8651], ["O", 0.1628, 0.3327, 0.9636], ["O", 0.8936, 0.6965, 0.7818], ["O", 0.8304, 0.4986, 0.6744], ["O", 0.5982, 0.2488, 0.7071], ["O", 0.6856, 0.061, 0.6689], ["O", 0.48, 0.9921, 0.6347], ["Si", 0.1437, 0.628, 0.9497], ["O", 0.7162, 0.3297, 0.9609], ["Si", 0.7111, 0.7212, 0.9431], ["Si", 0.0794, 0.634, 0.7222], ["O", 0.8103, 0.8847, 0.7931], ["O", 0.3784, 0.0299, 0.6846], ["O", 0.5835, 0.7988, 0.8393], ["O", 0.1175, 0.6036, 0.9166]]}, "definitions": "The barrier for holes is the channel's valence edge less the insulator's, and that for electrons is the insulator's conduction edge less the channel's. By our own rule, the glass's valence edge passes over one filled level for every 20 anions, which in oxides usually puts it 0.2 to 0.7 eV under the highest, and with nitrogen can put it further. Its conduction edge passes over up to as many empty levels that are spread over fewer than ten atoms.", "run_times": ["r²SCAN and HSE06 on the channel's crystal (4 atoms): 11 s on 16 vCPUs (Intel Xeon).", "melt, quench and vibrations of the glass with PET-MAD, 6 runs (113 atoms): 2,603 to 3,051 s each on 4 vCPUs (AMD EPYC).", "r²SCAN relaxation of the glass in the DFT code, 6 runs (113 atoms): 96 to 999 s each on 16 vCPUs (AMD EPYC, Intel Xeon).", "levels of the glass in the DFT code, once with HSE06 and twice with dielectric-dependent PBE0, 6 runs (113 atoms): 192 to 512 s each on 16 vCPUs (AMD EPYC, Intel Xeon).", "melt and quench of the insulator on the channel with PET-MAD, 10 runs (296 atoms): 634 to 1,875 s each on 16 vCPUs (AMD EPYC, Intel Xeon).", "r²SCAN relaxation of the stack in the DFT code, 10 runs (386 atoms): 375 to 1,312 s each on 16 vCPUs (AMD EPYC, Intel Xeon)."]}